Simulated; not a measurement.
{"formula": "Tl2BiPuS4", "space_group": "P2/m", "property": "altermagnetism and spin splitting", "method": {"name": "r²SCAN+rVV10", "program": "dft", "known_error": "Its classing of a given order agreed with a second analysis for all 137 antiferromagnets in our tests, so it is as sure as the calculated order and structure."}, "notes": ["The values leave out spin–orbit coupling.", "The remaining notes are on the crystal's structure and ground state.", "A partly filled 5f shell has several states in r²SCAN, and a calculation can end in one that is up to 0.1 eV per atom above the lowest, with another gap and another ranking of the magnetic orders.", "The moments on plutonium are the spins alone, without the orbital moment, which opposes the spin and is usually as large or larger. The real moments on plutonium, and their order, may be quite different, or they may vanish. With five 5f electrons plutonium's real moment is about 1 μB at most, and with six it is zero, so a larger spin here doesn't mean a larger real moment.", "r²SCAN puts the filled 5f levels of plutonium too high and the empty ones too low, so the real gap may be much wider than r²SCAN's.", "The ground state's two gaps alone don't show whether spin–orbit coupling has inverted the bands.", "With spin–orbit coupling a gap in r²SCAN+rVV10 is usually too narrow, unless the bands are inverted, so it needn't be nearer the real one than the gap without.", "r²SCAN+rVV10 can choose the wrong magnetic order, or give one to a crystal that really has none."], "values": {"is_altermagnet": false, "largest_spin_moment_within_a_sphere_μB": 4.72}, "structure": {"cell": {"a": 7.095, "b": 4.12, "c": 7.73, "beta": 107.94}, "sites": [["Tl", "1a", 0, 0, 0], ["Tl", "1e", 0.5, 0.5, 0], ["Bi", "1f", 0, 0.5, 0.5], ["Pu", "1g", 0.5, 0, 0.5], ["S", "2m", 0.2399, 0, 0.7086], ["S", "2n", 0.2691, 0.5, 0.2948]], "relaxed_in": "r²SCAN+rVV10", "starting_structure": "a calculated one from the Alexandria database"}, "ground_state": {"method": "r²SCAN+rVV10", "program": "dft", "energy_above_hull_meV_per_atom": 0, "magnetic_order": "antiferromagnetic"}, "notes_on_the_results": {"notes": ["In the calculated order, spins are opposed in all of the Pu–Pu pairs at 4.12 Å. The real crystal's pattern can be another.", "It isn't an altermagnet, since a translation takes one spin's atoms to the other's, which makes the two spins' bands the same at every k-point. None of the orders that were searched is one."]}}